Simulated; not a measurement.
{"formula": "NiTeO3", "space_group": "Pnma", "property": "infrared spectrum", "method": {"name": "r²SCAN+U (U = 2.4 eV on Ni), from the harmonic vibrations at Γ and the Born charges, with those charges from Berry phases, and with the electronic permittivity in HSE06", "program": "dft", "known_error": "In our tests of r²SCAN on 200 measured infrared and Raman lines of 41 crystals, half of the frequencies were within 1.6% and nine in ten within 7%, soft ones worst, but no intensity was compared with a measurement; none of those tests was on a magnet."}, "notes": ["In our tests HSE06's electronic permittivity was 5% below the measured one in MnO, and 7 to 25% below PBEsol+U's in four oxides.", "By symmetry, the optical modes are 7Ag + 5B1g + 7B2g + 5B3g, seen in Raman spectra alone; 9B1u + 7B2u + 9B3u, seen in infrared spectra alone; and 8Au, seen in neither.", "Only a few kinds of bond are examined in naming a mode's motion, so it may also stretch others.", "The lines are at their harmonic, transverse frequencies. Stability away from Γ wasn't calculated. Intensities are areas, averaged over directions and for a mole of the formula as it's written. A relative one has the largest as 100, and is null where symmetry forbids the line. Brackets give the direction of the field that is absorbed. Only the main shares of the kinetic energy are given.", "The values leave out spin–orbit coupling.", "The remaining notes are on the crystal's structure and ground state.", "In our tests on oxides of divalent Mn or Ni, the gap in r²SCAN with a U was mostly too narrow, by up to 1.8 eV.", "r²SCAN+U can choose the wrong magnetic order, or give one to a crystal that really has none."], "caution": "The crystal's structure or ground state is in some doubt; see the notes after the results.", "structure": {"cell": {"a": 5.977, "b": 7.512, "c": 5.231}, "sites": [["Ni", "4a", 0, 0, 0], ["Te", "4c", 0.0146, 0.25, 0.4847], ["O", "4c", 0.4468, 0.25, 0.6587], ["O", "8d", 0.1805, 0.5634, 0.6413]], "relaxed_in": "r²SCAN+U (U = 2.4 eV on Ni)", "starting_structure": "a calculated one from the Materials Project"}, "values": {"infrared_active_lines": 25, "strongest_line_cm-1": 599, "its_intensity_km_per_mol": 659, "total_intensity_km_per_mol": 3756, "highest_polar_longitudinal_frequency_cm-1": 728, "lines": [{"frequency_cm-1": 100, "symmetry": "Au", "relative_intensity": null, "raman_active": false, "kinetic_energy": "Te 88%"}, {"frequency_cm-1": 111, "symmetry": "B1u (∥ c)", "relative_intensity": 3, "raman_active": false, "kinetic_energy": "Te 53%, Ni 37%"}, {"frequency_cm-1": 115, "symmetry": "B3u (∥ a)", "relative_intensity": 0, "raman_active": false, "kinetic_energy": "Te 48%, Ni 45%"}, {"frequency_cm-1": 118, "symmetry": "Ag", "relative_intensity": null, "raman_active": true, "kinetic_energy": "Te 90%"}, {"frequency_cm-1": 132, "symmetry": "B2u (∥ b)", "relative_intensity": 18, "raman_active": false, "kinetic_energy": "Ni 61%, O 25%"}, {"frequency_cm-1": 136, "symmetry": "B2g", "relative_intensity": null, "raman_active": true, "kinetic_energy": "Te 89%"}, {"frequency_cm-1": 141, "symmetry": "B3g", "relative_intensity": null, "raman_active": true, "kinetic_energy": "Te 80%, O 20%"}, {"frequency_cm-1": 151, "symmetry": "B1g", "relative_intensity": null, "raman_active": true, "kinetic_energy": "Te 76%, O 24%"}, {"frequency_cm-1": 164, "symmetry": "Au", "relative_intensity": null, "raman_active": false, "kinetic_energy": "Ni 88%"}, {"frequency_cm-1": 170, "symmetry": "B2g", "relative_intensity": null, "raman_active": true, "kinetic_energy": "Te 91%"}, {"frequency_cm-1": 170, "symmetry": "B2u (∥ b)", "relative_intensity": 15, "raman_active": false, "kinetic_energy": "Ni 83%"}, {"frequency_cm-1": 174, "symmetry": "Ag", "relative_intensity": null, "raman_active": true, "kinetic_energy": "Te 85%"}, {"frequency_cm-1": 178, "symmetry": "B3u (∥ a)", "relative_intensity": 0, "raman_active": false, "kinetic_energy": "Ni 61%, Te 33%"}, {"frequency_cm-1": 182, "symmetry": "Au", "relative_intensity": null, "raman_active": false, "kinetic_energy": "Ni 85%"}, {"frequency_cm-1": 201, "symmetry": "B1u (∥ c)", "relative_intensity": 2, "raman_active": false, "kinetic_energy": "Ni 79%, Te 17%"}, {"frequency_cm-1": 202, "symmetry": "Au", "relative_intensity": null, "raman_active": false, "kinetic_energy": "Ni 91%"}, {"frequency_cm-1": 212, "symmetry": "B2u (∥ b)", "relative_intensity": 0, "raman_active": false, "kinetic_energy": "Ni 80%, Te 17%"}, {"frequency_cm-1": 216, "symmetry": "B1u (∥ c)", "relative_intensity": 11, "raman_active": false, "kinetic_energy": "Ni 42%, Te 32%, O 26%"}, {"frequency_cm-1": 227, "symmetry": "B3u (∥ a)", "relative_intensity": 11, "raman_active": false, "kinetic_energy": "Ni 86%"}, {"frequency_cm-1": 233, "symmetry": "Au", "relative_intensity": null, "raman_active": false, "kinetic_energy": "O 88%"}, {"frequency_cm-1": 244, "symmetry": "B2u (∥ b)", "relative_intensity": 54, "raman_active": false, "kinetic_energy": "O 73%, Ni 27%"}, {"frequency_cm-1": 245, "symmetry": "B1u (∥ c)", "relative_intensity": 2, "raman_active": false, "kinetic_energy": "Ni 74%, O 16%"}, {"frequency_cm-1": 247, "symmetry": "B3u (∥ a)", "relative_intensity": 0, "raman_active": false, "kinetic_energy": "Ni 51%, Te 32%, O 16%"}, {"frequency_cm-1": 254, "symmetry": "Ag", "relative_intensity": null, "raman_active": true, "kinetic_energy": "O 96%"}, {"frequency_cm-1": 266, "symmetry": "B2g", "relative_intensity": null, "raman_active": true, "kinetic_energy": "O 97%"}, {"frequency_cm-1": 272, "symmetry": "B1g", "relative_intensity": null, "raman_active": true, "kinetic_energy": "O 99%"}, {"frequency_cm-1": 286, "symmetry": "B1u (∥ c)", "relative_intensity": 25, "raman_active": false, "kinetic_energy": "O 59%, Ni 39%"}, {"frequency_cm-1": 287, "symmetry": "B3u (∥ a)", "relative_intensity": 23, "raman_active": false, "kinetic_energy": "O 83%, Ni 15%"}, {"frequency_cm-1": 290, "symmetry": "B3g", "relative_intensity": null, "raman_active": true, "kinetic_energy": "O 92%"}, {"frequency_cm-1": 299, "symmetry": "Au", "relative_intensity": null, "raman_active": false, "kinetic_energy": "O 87%"}, {"frequency_cm-1": 309, "symmetry": "Ag", "relative_intensity": null, "raman_active": true, "kinetic_energy": "O 94%"}, {"frequency_cm-1": 314, "symmetry": "B1u (∥ c)", "relative_intensity": 25, "raman_active": false, "kinetic_energy": "O 88%"}, {"frequency_cm-1": 317, "symmetry": "B1g", "relative_intensity": null, "raman_active": true, "kinetic_energy": "O 88%"}, {"frequency_cm-1": 336, "symmetry": "B2u (∥ b)", "relative_intensity": 5, "raman_active": false, "kinetic_energy": "O 83%, Ni 17%"}, {"frequency_cm-1": 359, "symmetry": "B3u (∥ a)", "relative_intensity": 29, "raman_active": false, "kinetic_energy": "O 87%"}, {"frequency_cm-1": 367, "symmetry": "B3g", "relative_intensity": null, "raman_active": true, "kinetic_energy": "O 99%"}, {"frequency_cm-1": 390, "symmetry": "B2g", "relative_intensity": null, "raman_active": true, "kinetic_energy": "O 98%"}, {"frequency_cm-1": 394, "symmetry": "B3u (∥ a)", "relative_intensity": 42, "raman_active": false, "kinetic_energy": "O 86%"}, {"frequency_cm-1": 395, "symmetry": "B1u (∥ c)", "relative_intensity": 11, "raman_active": false, "kinetic_energy": "O 93%"}, {"frequency_cm-1": 395, "symmetry": "Ag", "relative_intensity": null, "raman_active": true, "kinetic_energy": "O 99%"}, {"frequency_cm-1": 425, "symmetry": "B1g", "relative_intensity": null, "raman_active": true, "kinetic_energy": "O 100%"}, {"frequency_cm-1": 443, "symmetry": "B2g", "relative_intensity": null, "raman_active": true, "kinetic_energy": "O 99%"}, {"frequency_cm-1": 445, "symmetry": "Au", "relative_intensity": null, "raman_active": false, "kinetic_energy": "O 91%"}, {"frequency_cm-1": 451, "symmetry": "B3g", "relative_intensity": null, "raman_active": true, "kinetic_energy": "O 97%"}, {"frequency_cm-1": 452, "symmetry": "B2u (∥ b)", "relative_intensity": 61, "raman_active": false, "kinetic_energy": "O 92%"}, {"frequency_cm-1": 553, "symmetry": "Au", "relative_intensity": null, "raman_active": false, "kinetic_energy": "O 94%", "motion": "stretches Te–O"}, {"frequency_cm-1": 563, "symmetry": "B2u (∥ b)", "relative_intensity": 78, "raman_active": false, "kinetic_energy": "O 95%", "motion": "stretches Te–O"}, {"frequency_cm-1": 592, "symmetry": "B2g", "relative_intensity": null, "raman_active": true, "kinetic_energy": "O 93%", "motion": "stretches Te–O"}, {"frequency_cm-1": 593, "symmetry": "Ag", "relative_intensity": null, "raman_active": true, "kinetic_energy": "O 94%", "motion": "stretches Te–O"}, {"frequency_cm-1": 597, "symmetry": "B3g", "relative_intensity": null, "raman_active": true, "kinetic_energy": "O 93%", "motion": "stretches Te–O"}, {"frequency_cm-1": 599, "symmetry": "B1u (∥ c)", "relative_intensity": 100, "raman_active": false, "kinetic_energy": "O 90%", "motion": "stretches Te–O"}, {"frequency_cm-1": 626, "symmetry": "B3u (∥ a)", "relative_intensity": 0, "raman_active": false, "kinetic_energy": "O 91%", "motion": "stretches Te–O"}, {"frequency_cm-1": 635, "symmetry": "Ag", "relative_intensity": null, "raman_active": true, "kinetic_energy": "O 93%", "motion": "stretches Te–O"}, {"frequency_cm-1": 653, "symmetry": "B1g", "relative_intensity": null, "raman_active": true, "kinetic_energy": "O 89%", "motion": "stretches Te–O"}, {"frequency_cm-1": 657, "symmetry": "B3u (∥ a)", "relative_intensity": 49, "raman_active": false, "kinetic_energy": "O 93%", "motion": "stretches Te–O"}, {"frequency_cm-1": 663, "symmetry": "B2g", "relative_intensity": null, "raman_active": true, "kinetic_energy": "O 94%", "motion": "stretches Te–O"}, {"frequency_cm-1": 696, "symmetry": "B1u (∥ c)", "relative_intensity": 6, "raman_active": false, "kinetic_energy": "O 93%", "motion": "stretches Te–O"}]}, "ground_state": {"method": "r²SCAN+U", "program": "dft", "energy_above_hull_meV_per_atom": 44, "magnetic_order": "antiferromagnetic"}, "notes_on_the_results": {"notes": ["The Born charges, as means over directions and each element's atoms, are 2.25 for Ni, 4.48 for Te and −2.24 for O. A line's dipole needn't follow from the mean Born charges, since their principal values run from 3.56 to 5.40 for Te and from −3.12 to −1.43 for O.", "The remaining notes are on the crystal's structure and ground state.", "Learned potentials relaxed some other structures of this formula and put them higher, and DFT didn't calculate them, so one may still be lower."]}, "run_times": {"this_property": ["r²SCAN+U finite-difference Γ-point phonons with their ground state (20 atoms, 72 k-points, spin-polarised): 20 s on one H100 GPU.", "r²SCAN+U single point with Berry-phase polarisation, 14 runs (20 atoms, 120 k-points, spin-polarised): 44 s to 3.6 min each on 4 vCPUs, summing to 28 min.", "r²SCAN+U single point with Berry-phase polarisation, 4 runs (20 atoms, 120 k-points, spin-polarised): 4 to 5 s each on one H100 GPU, summing to 17 s.", "HSE06 single point (20 atoms, 24 k-points, spin-polarised): 38 s on 16 vCPUs (AMD EPYC).", "HSE06 DFPT permittivity and Born charges with their ground state (20 atoms, 24 k-points, further k-points of its own for the field's response, spin-polarised): 7.5 min on 32 vCPUs (AMD EPYC).", "Together these used 6.0 vCPU-hours and 37 s of an H100."]}}